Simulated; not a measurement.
{"formula": "Mn5O9F", "space_group": "P1", "property": "one free layer's structure and bands, and the energy to peel it off the crystal", "method": {"name": "r²SCAN+U+rVV10 (U = 1.7 eV on Mn), with HSE06 for the gap that is marked so", "program": "dft", "known_error": "Layers with moments or a Hubbard U are all but untested against measurement, and in our tests of r²SCAN+rVV10 on others its exfoliation energies lay within the wide scatter of measurements for three crystals and 35% under the one measurement for a fourth, the gaps of 11 monolayers were on average a fifth narrower than tunnelling spectra give on a substrate (which itself narrows them), and the ionisation energies of three dichalcogenides were within 0.15 eV of the usual values on a substrate, so that with the narrow gaps their affinities came out 0.4 to 0.6 eV too large, while wide-gap BN's ionisation energy was 1.5 eV too small. Those tests were all without HSE06."}, "notes": ["Here k is in the reciprocal vectors of the layer's cell.", "The layer is polar, so its ionisation energies and affinities are for its lower face and then its upper one, by the heights in its structure.", "The layer's gap and levels depend on the Hubbard U, and on the program: in our tests on three such layers, two programs' gaps differed by 0.03 to 0.5 eV.", "The layer's values leave out spin–orbit coupling.", "The free layer keeps the order of spins that it has within the crystal, and no other was tried.", "The shortest contact between the crystal's layers is O–F.", "The layer was relaxed with about 14 Å of vacuum between its images, keeping its symmetry, and wasn't tested for distortions or unstable vibrations. Its cell is converged to about 0.3% by its stress, with any steps made between relaxations in fixed cells.", "The space group and the ground state are the bulk crystal's, as are the sizes of the errors in the later notes, though their warnings about the method hold for the layer too.", "The remaining notes are on the crystal's structure and ground state.", "In our tests on oxides, the gap in r²SCAN with a U missed measured ones by 0.5 eV on average, and was about as often too wide as too narrow.", "r²SCAN+U+rVV10 can choose the wrong magnetic order, or give one to a crystal that really has none."], "caution": "Some of these results are doubtful; see the notes after them.", "values": {"exfoliation_energy_meV_per_Å2": 21.4, "exfoliation_energy_meV_per_atom": 52, "layer_band_gap_eV": 1.09, "layer_gap_is_direct": null, "layer_least_direct_gap_within_one_spin_eV": 1.15, "layer_least_direct_gap_at": "a point near k = (0.33, 0.18)", "layer_band_gap_hse06_eV": 2.42, "layer_ionisation_energy_eV": [7.39, 7.52], "layer_electron_affinity_eV": [6.3, 6.43], "layer_step_in_vacuum_level_eV": 0.13, "layer_magnetic_order": "ferromagnetic", "layer_net_moment_μB_per_formula_unit": 16.0, "layer_thickness_between_outermost_nuclei_Å": 2.17, "layer_strain_when_freed_percent": -0.3, "layer_spacing_in_the_crystal_Å": 4.38, "shortest_contact_between_layers_Å": 2.83}, "structure": {"free_layer": {"layer_group_in_its_standard_setting": "p1", "cell": {"a": 4.993, "b": 7.661, "gamma": 108.01}, "columns": ["element", "x", "y", "height_Å", "moment_within_its_sphere_μB"], "atoms": [["Mn", 0.4135, 0.7924, 0.024, 2.7], ["Mn", 0.9992, 0.0006, 0.034, 2.66], ["Mn", 0.5895, 0.1899, 0.066, 2.67], ["Mn", 0.1957, 0.3909, 0.08, 2.69], ["Mn", 0.7927, 0.5838, 0.116, 3.3], ["O", 0.6702, 0.9924, -0.919, -0.05], ["O", 0.26, 0.1927, -0.9, -0.06], ["O", 0.4593, 0.5854, -0.869, -0.06], ["O", 0.8552, 0.3854, -0.84, -0.04], ["O", 0.7381, 0.7984, 0.938, -0.07], ["O", 0.3268, 0.9864, 0.947, -0.03], ["O", 0.1427, 0.6002, 0.958, -0.05], ["O", 0.9256, 0.1851, 1.001, -0.09], ["O", 0.4969, 0.3658, 1.083, 0.06], ["F", 0.0961, 0.8145, -1.083, 0.04]], "relaxed_in": "r²SCAN+U+rVV10 (U = 1.7 eV on Mn)"}, "bulk_crystal": {"cell": {"a": 4.676, "b": 5.007, "c": 7.682, "alpha": 71.97, "beta": 70.06, "gamma": 79.68}, "sites": [["Mn", "1a", 0, 0, 0], ["Mn", "1a", 0.0001, 0.415, 0.2083], ["Mn", "1a", 0.978, 0.7953, 0.4211], ["Mn", "1a", 0.9912, 0.1969, 0.6113], ["Mn", "1a", 0.9964, 0.5902, 0.8116], ["O", "1a", 0.2009, 0.8408, 0.5757], ["O", "1a", 0.2033, 0.4463, 0.3755], ["O", "1a", 0.2137, 0.243, 0.767], ["O", "1a", 0.216, 0.655, 0.9678], ["O", "1a", 0.7642, 0.5153, 0.6809], ["O", "1a", 0.7825, 0.942, 0.8567], ["O", "1a", 0.7891, 0.1598, 0.4416], ["O", "1a", 0.7928, 0.3446, 0.0533], ["O", "1a", 0.7916, 0.7558, 0.2417], ["F", "1a", 0.2488, 0.0773, 0.1399]], "relaxed_in": "r²SCAN+U+rVV10 (U = 1.7 eV on Mn)", "starting_structure": "a calculated one from the Materials Project"}}, "ground_state": {"method": "r²SCAN+U+rVV10", "program": "dft", "energy_above_hull_meV_per_atom": 124, "magnetic_order": "ferromagnetic", "kind_of_order_is_decided_in_this_method": false}, "notes_on_the_results": {"notes": ["The layer's gap comes out indirect, with its valence top at k = (0, 0.5) and its conduction bottom at a point near k = (0.38, 0.29), but by under 0.1 eV, too little for the method to settle.", "In HSE06, by the DFT code, at the same positions and without spin–orbit coupling or a dipole correction, the layer's gap is 2.42 eV. The crystal's gap in HSE06 is 2.18 eV.", "Its electrons with a Hubbard U keep the orbitals that they fill in the crystal.", "The remaining notes are on the crystal's structure and ground state.", "The magnetic order is undecided, since the lowest states are too close to rank with confidence.", "The gap depends on the order: in r²SCAN+U+rVV10 and on the same k-points, another state, with opposed spins and no net moment, has a gap that is 0.28 eV wider."]}, "run_times": {"this_property": ["r²SCAN+U+rVV10 single point, 10 runs (15 atoms, spin-polarised): from 13 s (24 k-points, cell with vacuum) to 33 s (216 k-points) on 16 vCPUs (AMD EPYC), summing to 4.2 min.", "r²SCAN+U+rVV10 relaxation in a fixed cell, 5 runs (15 atoms, 24 k-points, spin-polarised, cell with vacuum): from 20 s to 31 s (both of those: 5 steps) on 16 vCPUs (AMD EPYC), summing to 2.2 min.", "r²SCAN+U+rVV10 single point with band energies, 2 runs (15 atoms, 15 k-points, spin-polarised, cell with vacuum): 34 s (bands at 50 k-points) and 62 s (bands at 80 k-points) on 16 vCPUs (AMD EPYC).", "HSE06 single point with band energies (15 atoms, 18 k-points, bands at 3 k-points, spin-polarised): 56 s on 32 vCPUs (AMD EPYC).", "HSE06 single point with band energies (15 atoms, 60 k-points, bands at 4 k-points, spin-polarised): 1.8 min on 16 vCPUs (Intel Xeon).", "Together these used 3.1 vCPU-hours."]}}